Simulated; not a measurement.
{"formula": "ErCrO4(OH)", "space_group": "P2_1/c", "property": "a calculation that gave no result", "of": {"calculation": "Bader's analysis"}, "method": {"name": "Bader's analysis, for the crystal as relaxed in r²SCAN", "program": "our DFT code"}, "notes": ["The remaining notes are on the crystal's structure and ground state.", "Er is calculated as trivalent, with its 4f electrons held in the core, so their moment and levels are left out. Its PAW file is pslibrary's, regenerated with an added f projector that was set by agreement with VASP.", "The gap in r²SCAN is usually too narrow, but the 4f levels that are left out, above all Pr's and Tb's, can really lie inside a wide gap, and make the real one narrower still."], "structure": {"cell": {"a": 8.072, "b": 11.291, "c": 11.055, "beta": 132.43}, "sites": [["Er", "4e", 0.2161, 0.0574, 0.3479], ["Er", "4e", 0.2613, 0.5732, 0.1809], ["Cr", "4e", 0.1348, 0.1724, 0.0018], ["Cr", "4e", 0.4034, 0.6905, 0.5392], ["O", "4e", 0.0326, 0.5491, 0.9038], ["O", "4e", 0.0558, 0.587, 0.6542], ["O", "4e", 0.0981, 0.1872, 0.4396], ["O", "4e", 0.1288, 0.1695, 0.1461], ["O", "4e", 0.2138, 0.619, 0.3632], ["O", "4e", 0.295, 0.7458, 0.6098], ["O", "4e", 0.3801, 0.1252, 0.0827], ["O", "4e", 0.3994, 0.0989, 0.8224], ["O", "4e", 0.4806, 0.0058, 0.6257], ["O", "4e", 0.4949, 0.1991, 0.4876], ["H", "4e", 0.0398, 0.1211, 0.6583], ["H", "4e", 0.4567, 0.5782, 0.8105]], "relaxed_in": "r²SCAN", "starting_structure": "a calculated one from the Materials Project"}, "ground_state": {"method": "r²SCAN", "program": "our DFT code", "energy_above_hull_meV_per_atom": 0, "magnetic_order_without_4f_moments": "none"}, "notes_on_the_results": {"notes": ["Our DFT code has no result, since this run didn't finish."]}, "run_times": {"this_calculation": ["Our DFT code, r²SCAN single point with Bader charges, stopped by an error, 3 runs (64 atoms, 60 k-points): 11 to 24 min each on 16 vCPUs (Intel Xeon), summing to 49 min."]}}